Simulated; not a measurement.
{"formula": "Ti6ZnIn5", "space_group": "Cmmm", "property": "magnetic ordering temperature, exchange couplings and magnons", "method": {"name": "r²SCAN linear response, with a classical Monte Carlo", "program": "The DFT code and UppASD 6.0.2"}, "notes": ["The spins are turned slightly, with all the electrons free to relax, and the energy is mapped on E = −Σ J e·e over pairs of unit vectors, so a positive J favours parallel spins.", "The Curie–Weiss temperature is much rougher than an ordering temperature, and can have the wrong sign where couplings compete.", "A coupling's neighbours are the number of such pairs that an atom of its first site has, on average.", "An element's sites are numbered as they come in the structure.", "The remaining notes are on the crystal's structure and ground state.", "r²SCAN can give a metal moments that are too large, or that the real one lacks, and can choose the wrong order."], "caution": "Some of these results are doubtful; see the notes after them.", "values": {"curie_temperature_K": 200, "mean_field_temperature_K": 320, "curie_weiss_temperature_K": 86, "model_keeps_the_order": true, "magnon_bandwidth_meV": 458, "spin_wave_stiffness_meV_Å2": 1440, "exchange_stiffness_pJ_per_m": 3.7, "mean_spins_with_what_they_induce_μB": {"Ti1": 1.05, "Ti2": 0.94}, "chief_couplings": [{"pair": "Ti1–Ti2", "distance_Å": 2.93, "neighbours": 2, "spins": "parallel", "J_meV": 28.2}, {"pair": "Ti1–Ti2", "distance_Å": 2.93, "neighbours": 1, "spins": "parallel", "J_meV": 7.1}, {"pair": "Ti1–Ti2", "distance_Å": 4.2, "neighbours": 0.5, "spins": "parallel", "J_meV": 14.5}, {"pair": "Ti1–Ti2", "distance_Å": 4.2, "neighbours": 1, "spins": "parallel", "J_meV": -3.2}, {"pair": "Ti1–Ti2", "distance_Å": 5.28, "neighbours": 3, "spins": "opposed", "J_meV": 3.0}, {"pair": "Ti1–Ti2", "distance_Å": 5.92, "neighbours": 1, "spins": "parallel", "J_meV": -7.7}, {"pair": "Ti1–Ti2", "distance_Å": 5.92, "neighbours": 3.5, "spins": "43% opposed", "J_meV": -2.9}, {"pair": "Ti2–Ti2", "distance_Å": 2.99, "neighbours": 1.33, "spins": "parallel", "J_meV": 22.5}, {"pair": "Ti2–Ti2", "distance_Å": 4.11, "neighbours": 0.667, "spins": "parallel", "J_meV": -5.7}, {"pair": "Ti2–Ti2", "distance_Å": 4.17, "neighbours": 0.667, "spins": "opposed", "J_meV": -17.7}, {"pair": "Ti2–Ti2", "distance_Å": 4.17, "neighbours": 2, "spins": "parallel", "J_meV": -2.4}, {"pair": "Ti2–Ti2", "distance_Å": 4.39, "neighbours": 0.667, "spins": "opposed", "J_meV": -9.9}, {"pair": "Ti1–Ti1", "distance_Å": 4.17, "neighbours": 1, "spins": "opposed", "J_meV": -16.0}, {"pair": "Ti1–Ti1", "distance_Å": 4.17, "neighbours": 1, "spins": "parallel", "J_meV": -6.2}, {"pair": "Ti1–Ti1", "distance_Å": 4.17, "neighbours": 1, "spins": "parallel", "J_meV": -1.5}]}, "structure": {"cell": {"a": 4.167, "b": 12.512, "c": 8.569}, "sites": [["Ti", "4k", 0, 0, 0.2435], ["Ti", "8n", 0, 0.3357, 0.244], ["Zn", "2b", 0.5, 0, 0], ["In", "2c", 0.5, 0, 0.5], ["In", "4i", 0, 0.1612, 0], ["In", "4j", 0, 0.167, 0.5]], "relaxed_in": "r²SCAN", "starting_structure": "a calculated one from the Alexandria database"}, "ground_state": {"method": "r²SCAN", "program": "dft", "energy_above_hull_meV_per_atom": 6, "magnetic_order": "ferrimagnetic", "kind_of_order_is_decided_in_this_method": false}, "notes_on_the_results": {"notes": ["In this calculation it is a metal.", "All of one atom's couplings add up to: Ti1 +78.9, Ti2 +79.6 meV. In such a sum each counts as positive where it favours this order. The model fades them out between 12 and 24 Å, and each sum is of the faded ones, though the chief couplings are given whole. Couplings that aren't listed change these sums markedly. Pairs that the crystal's symmetry relates have different couplings in this order, which no Heisenberg model on a rigid lattice would give. The couplings are therefore averaged for all but the magnons, and then add up to: Ti1 +78.9, Ti2 +79.6 meV. In the model, parallel spins lie 27 meV per spin above this order, with the structure held.", "In the model this order is stable against every small turn, so no spiral, canting or other order lies lower.", "Pairs with the small moments of Ti1 and Ti2 carry 79% of the couplings. Such moments change their size as they turn, which the model leaves out, so the temperatures are rough. Couplings that oppose this order cancel 44% of those that favour it. The Monte Carlo's figure is sensitive to errors in that share. In a ferrimagnet the Curie–Weiss temperature describes only the susceptibility far above the transition, and says little about the transition itself.", "The magnons are from linear spin-wave theory without anisotropy. Their stiffness is the geometric mean of three principal values that run from 1100 to 2300 meV Å². The higher magnons would be broadened by the electrons' spin flips.", "The response is on a k-mesh of 384 points, with a smearing of 0.1 eV.", "Moments this small change their size as they turn, which the model leaves out, so the temperatures may be wrong by a factor of two or more.", "A metal's distant couplings converge slowly. In our test on 142 metals of up to 16 atoms, by the force theorem, a k-mesh 1.5 times as fine, with the couplings faded out by 36 Å, changed the mean-field temperature by a median 1%. It changed those stiffnesses and magnon speeds that we would give as values by a median 3%, and one in ten by over 14%, and it reversed the order's stability against small turns in 9 of the metals.", "The remaining notes are on the crystal's structure and ground state.", "The magnetic order is undecided, since the lowest states are too close to rank with confidence.", "In its magnetic order, a distortion shifts atoms by up to 0.01 Å, which is averaged out in the structure that is given."]}, "run_times": {"this_property": ["r²SCAN single point (12 atoms, 80 k-points, spin-polarised, light settings): 35 s on 4 vCPUs (AMD EPYC).", "r²SCAN single point with exchange couplings (12 atoms, 384 k-points, spin-polarised): 9.8 min on 60 vCPUs (Intel Xeon).", "UppASD, classical Heisenberg Monte Carlo temperature scan with the model's ground state and spin waves (5 spins and 3,194 couplings per cell, supercells of some thousands of spins): 5.3 min on 4 vCPUs (Intel Xeon).", "Together these used 10 vCPU-hours."]}}